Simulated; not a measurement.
{"formula": "Ca2MgSi2O7", "space_group": "P-42_1m", "property": "band gap", "method": {"name": "HSE06, without phonons or spin–orbit coupling, but for the values that name the coupling", "program": "dft"}, "values": {"band_gap_eV": 6.28, "gap_type": "indirect", "valence_top_at": "Z", "conduction_bottom_at": "Γ", "least_direct_gap_eV": 6.77, "least_direct_gap_at": "Γ", "band_gap_with_spin_orbit_eV": 6.28}, "measured": ["The measured optical gap is about 7 eV, between 10 K and room temperature, from the excitation spectra of Eu²⁺, taken here to be of the form with space group P-42_1m (Hölsä et al., ECS Transactions, 2008).", "A measured optical gap includes the effect of vibrations, which usually narrow it, by as much as 1 eV in the widest gaps. The exciton's binding lowers it too, and only some calculations include that. It can lie above a calculated one where the gap is indirect or forbidden, or where it is read from a Tauc plot, which depends on the kind of transition that is assumed.", "Measured: optical gap 7.0 eV (roughly, between 10 K and room temperature, from the excitation spectra of Eu²⁺)."], "structure": {"cell": {"a": 7.821, "c": 4.984}, "sites": [["Ca", "4e", 0.1682, 0.6682, 0.4956], ["Mg", "2a", 0, 0, 0], ["Si", "4e", 0.3591, 0.8591, 0.0689], ["O", "2c", 0, 0.5, 0.8143], ["O", "4e", 0.3582, 0.8582, 0.7477], ["O", "8f", 0.0819, 0.1847, 0.7812]], "relaxed_in": "r²SCAN", "starting_structure": "a calculated one from the Materials Project"}, "ground_state": {"method": "r²SCAN", "program": "dft", "energy_above_hull_meV_per_atom": 21, "band_gap_eV": 5.23, "magnetic_order": "none"}, "notes_on_the_results": {"notes": ["Spin–orbit coupling doesn't change the gap in r²SCAN on this structure, and so is taken not to change HSE06's."], "on_the_method": {"known_error": "In our tests on 19 crystals other than halides to which it gave over 6 eV, HSE06 missed the measured gap, mostly an edge of absorption, by 0.65 eV on average, and was usually too narrow."}}, "run_times": {"this_property": ["HSE06 single point (24 atoms, 16 k-points): 30 s on 16 vCPUs (AMD EPYC).", "r²SCAN+SOC single point with band energies (24 atoms, 45 k-points, with a search for the band edges): 6.7 min on 16 vCPUs (Intel Xeon).", "Together these used 1.9 vCPU-hours.", "Of these, the runs added for a study of the band edges with spin–orbit coupling used 1.8 vCPU-hours."]}}